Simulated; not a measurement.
{"formula": "MgCo2In5", "space_group": "P4_2/m", "property": "magnetic moments under pressure", "method": {"name": "r²SCAN, from cells of slightly less and more volume with the shape and atoms relaxed, at 0 K", "program": "dft", "known_error": "In our tests of r²SCAN on three strongly magnetic metals, the net moment's fall with pressure was within 12% of the measured one in two of them, but three times too small in YFe₂, and in 29 crystals whose d ln m/d ln V was 1 or more, another meta-GGA found no magnetic order in half, and typically differed by a factor of two in the rest."}, "notes": ["The remaining notes are on the crystal's structure and ground state.", "r²SCAN can give a metal moments that are too large, or that the real one lacks, and can choose the wrong order."], "structure": {"cell": {"a": 6.846, "c": 6.865}, "sites": [["Mg", "2a", 0, 0, 0], ["Co", "4j", 0.1527, 0.3558, 0], ["In", "2b", 0.5, 0.5, 0], ["In", "8k", 0.1481, 0.665, 0.2423]], "relaxed_in": "r²SCAN", "starting_structure": "a guess, made by putting other elements into another crystal's structure, and relaxing or resizing it with learned potentials"}, "values": {"log_moment_slope_with_log_volume": 1.66, "hydrostatic_bulk_modulus_GPa": 80.5}, "ground_state": {"method": "r²SCAN", "program": "dft", "energy_above_hull_meV_per_atom": 0, "magnetic_order": "ferromagnetic"}, "notes_on_the_results": {"notes": ["With 2% less and more volume (steps of 0.02 in ln V), and the shape and atoms relaxed, in the same magnetic order, the pressure changes by +1.69 and −1.53 GPa, which is a bulk modulus of 80.5 GPa. Each 1% of volume changes a by 0.29% and c by 0.42%.", "The integral of the spin density's size, which is 0.22 μB per atom, changes by −3.43% when squeezed and by +3.21% when stretched, so d ln m/d ln V is 1.66. The net moment changes by −0.010 and +0.005 μB per formula unit."]}, "run_times": {"this_property": ["r²SCAN relaxation in a fixed cell, 5 runs (16 atoms, 250 k-points, spin-polarised): from 44 s (1 step) to 93 s (4 steps) on 16 vCPUs (Intel Xeon), summing to 5.5 min."]}}